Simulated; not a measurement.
{"formula": "Au8In2Al", "space_group": "C2/m", "property": "electric field gradients and quadrupole couplings", "method": {"name": "r²SCAN", "program": "dft", "known_error": "These runs use's own PAW data, which differ from the ground state's."}, "notes": ["The gradients are for atoms at rest. Vzz is the tensor's principal value of largest size. A coupling is the size of eQVzz/h, for the isotope's tabulated quadrupole moment Q (Stone, IAEA, INDC(NDS)-0833, 2021). A site's number counts its element's sites in the structure's order.", "Spin–orbit coupling is left out, which can move the gradients at and beside Au and In. In our tests it moved some heavy elements' by next to nothing, and Bi's in Bi₂Se₃ by over half."], "caution": "Some of these results are doubtful; see the notes after them.", "structure": {"cell": {"a": 16.811, "b": 4.289, "c": 5.889, "beta": 85.18}, "sites": [["Au", "4i", 0.0731, 0, 0.3646], ["Au", "4i", 0.1444, 0, 0.808], ["Au", "4i", 0.2459, 0, 0.1707], ["Au", "4i", 0.4672, 0, 0.243], ["In", "4i", 0.3251, 0, 0.5835], ["Al", "2a", 0, 0, 0]], "relaxed_in": "r²SCAN", "starting_structure": "a calculated one from the Alexandria database"}, "values": {"sites": {"Au1": {"Vzz_1e21_V_per_m2": -5.79, "asymmetry": 0.65, "Vzz_axis": "at 63° to its shortest bond (to Al)", "isotope": "197Au", "quadrupole_coupling_size_MHz": 76.6, "highest_NQR_line_MHz": 40.9}, "Au2": {"Vzz_1e21_V_per_m2": 15.9, "asymmetry": 0.29, "Vzz_axis": "at 40° to its shortest bond (to Al)", "isotope": "197Au", "quadrupole_coupling_size_MHz": 210, "highest_NQR_line_MHz": 106}, "Au3": {"Vzz_1e21_V_per_m2": 8.16, "asymmetry": 0.2, "Vzz_axis": "at 50° to its shortest bond (to In)", "isotope": "197Au", "quadrupole_coupling_size_MHz": 108, "highest_NQR_line_MHz": 54.4}, "Au4": {"Vzz_1e21_V_per_m2": -6.15, "asymmetry": 0.56, "Vzz_axis": "along b", "isotope": "197Au", "quadrupole_coupling_size_MHz": 81.4, "highest_NQR_line_MHz": 42.8}, "In": {"Vzz_1e21_V_per_m2": -7.07, "asymmetry": 0.91, "isotope": "115In", "quadrupole_coupling_size_MHz": 132, "highest_NQR_line_MHz": 20.4}, "Al": {"Vzz_1e21_V_per_m2": -0.79, "asymmetry": 0.95, "isotope": "27Al", "quadrupole_coupling_size_MHz": 2.8, "highest_NQR_line_MHz": 0.746}}}, "ground_state": {"method": "r²SCAN", "program": "dft", "energy_above_hull_meV_per_atom": 27, "magnetic_order": "none"}, "notes_on_the_results": {"notes": ["At Au4, a coarser mesh of k-points changes the gradient by 6%.", "By Löwdin's projections in the DFT code, Au2's d orbitals hold 9.71 electrons, and dxy + dx²−y² − (dxz + dyz)/2 − dz² is 0.00, with z along the axis of Vzz; Au3's d orbitals hold 9.70 electrons, and dxy + dx²−y² − (dxz + dyz)/2 − dz² is −0.01, with z along the axis of Vzz; Au4's d orbitals hold 9.70 electrons, and dxy + dx²−y² − (dxz + dyz)/2 − dz² is +0.06, with z along the axis of Vzz. These counts move charge from anions to cations, so they compare only between sites with like neighbours, and to about 0.03 electron. A positive imbalance makes Vzz more positive, but uneven p orbitals, which aren't counted, often outweigh it.", "The gradient at Au1, Au2, Au3 and Au4 is less sure than the known error says. Those of linear gold(I) were 11 to 38% too small, and those of square-planar gold(III) up to 1.9 mm/s off, most of all where the measured one is near zero.", "At In and Al, a coarser mesh of k-points may change the gradient by up to a quarter, or by 0.04 × 10²¹ V/m² where it is small.", "Where the asymmetry is near 1, Vzz's sign and axis say little.", "The remaining notes are on the crystal's structure and ground state.", "The crystal's relaxation moved far from the starting structure.", "Another structure of this formula, one from Alexandria in space group Immm, lies 8 meV per atom below the crystal."]}, "run_times": {"this_property": ["r²SCAN single point with electric field gradients (11 atoms, 972 k-points): 38 s on 16 vCPUs (Intel Xeon).", "r²SCAN single point with electric field gradients on a coarser k-mesh as a check (11 atoms, 450 k-points): 85 s on 4 vCPUs (Intel Xeon).", "r²SCAN single point (11 atoms, 450 k-points): 24 s on 16 vCPUs (Intel Xeon).", "Together these used 22 vCPU-minutes."]}}